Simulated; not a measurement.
{"formula": "TlInP2Se6", "space_group": "P-1", "property": "an insulator's quasiparticle gap, as photoemission measures it", "method": {"name": "G₀W₀, starting from the crystal as relaxed in r²SCAN+rVV10", "program": "dft", "settings": {"start": "PBE"}, "as_run": ["G₀W₀ from PBE, by the DFT code, on the structure that r²SCAN+rVV10 relaxed in the DFT code, with the screening's full dependence on frequency and without spin–orbit coupling or phonons."], "by_quantity": ["band gap, least direct gap: G₀W₀ from PBE"], "in_general": "One step of many-body perturbation theory corrects a starting functional's band edges for screened exchange and correlation. Excitons, phonons and spin–orbit coupling, which usually lower absorption edges, are left out. Started from r²SCAN it averaged 0.1 eV above 24 simple solids' measured gaps, and started from HSE06 0.3, scattering by 0.2. From r²SCAN, shallow filled d levels left gaps too narrow, by 1.4 eV in CuCl and 0.5 in ZnO, probably partly because our basis is incomplete. The DFT code calculates the quasiparticle levels. Our own scripts extrapolate them in plane waves and k-points, interpolate the corrections onto the crystal's denser bands, and for heavy atoms may estimate spin–orbit coupling from its effect in r²SCAN.", "caveats": ["One step of GW depends on its start. From PBE it usually leaves gaps too narrow, most with shallow filled d levels, or where it more than doubles PBE's gap."]}, "notes": ["G₀W₀ from PBE, by the DFT code, on the structure that r²SCAN+rVV10 relaxed in the DFT code, with the screening's full dependence on frequency and without spin–orbit coupling or phonons."], "caution": "Some of these results are doubtful; see the notes after them.", "structure": {"cell": {"a": 6.47, "b": 7.585, "c": 12.169, "alpha": 100.61, "beta": 93.65, "gamma": 113.3}, "sites": [["Tl", "2i", 0.185, 0.3244, 0.0385], ["In", "2i", 0.293, 0.0689, 0.5919], ["P", "2i", 0.0689, 0.6562, 0.2958], ["P", "2i", 0.1996, 0.9485, 0.2458], ["Se", "2i", 0.0545, 0.2848, 0.5383], ["Se", "2i", 0.0944, 0.9788, 0.7758], ["Se", "2i", 0.2003, 0.5556, 0.8321], ["Se", "2i", 0.3292, 0.9146, 0.0897], ["Se", "2i", 0.3585, 0.5775, 0.3152], ["Se", "2i", 0.4685, 0.1587, 0.3898]], "relaxed_in": "r²SCAN+rVV10", "starting_structure": "a measured one from the Crystallography Open Database"}, "values": {"band_gap_by_G₀W₀_from_PBE_in_eV": 2.3, "least_direct_gap_by_G₀W₀_from_PBE_in_eV": 2.43, "excess_of_the_least_direct_gap_over_the_band_gap_by_G₀W₀_from_PBE_in_eV": 0.13}, "notes_on_the_results": {"notes": ["Band gap by G₀W₀: 2.30 eV, indirect, from the zone-boundary point k = (0.5, −0.5, 0.5) to a point near k = (0, −0.09, 0.4). The least direct gap is 2.43 eV, at a point near k = (−0.46, 0.35, 0.39). Here k is in the reciprocal axes of the conventional cell.", "In PBE, G₀W₀'s two edge states lie 1.45 eV apart. With bare exact exchange in place of PBE's exchange and correlation they would lie 7.5 eV apart, so screening takes back 5.2 eV. The quasiparticles' weights Z are 0.74 at the top and 0.77 at the bottom.", "Convergence: 12 k-points, with the screening and the empty bands cut off at 100 eV, give an unconverged 2.27 eV. Extrapolating the mesh, from 6 and 12 points, changes that by 0.00 eV. Extrapolating the basis, by runs with harder PAW files and cutoffs of up to 260 eV on a coarser mesh, and by a remainder that is fitted to higher cutoffs in small cells, changes it by +0.03 eV. An edge lies between the mesh's points, where the correction is interpolated. The numerical error is about ±0.06 eV, mostly from the basis.", "Spin–orbit coupling narrows r²SCAN's gap by 0.03 eV."], "on_the_method": {"caveats": ["An edge lies between the mesh's points, where the correction is interpolated. The numerical error is about ±0.06 eV, mostly from the basis."], "uncertainty_of_the_calculation": {"band gap": "0.06 eV"}}}, "run_times": {"this_calculation": ["G₀W₀@PBE quasiparticle energies with their ground state, 2 runs (20 atoms): 4.7 min (6 k-points, 1,342 bands, 100 eV screening cutoff) and 6.8 min (2 k-points, 2,713 bands, 165 eV screening cutoff) on 16 vCPUs (AMD EPYC).", "G₀W₀@PBE quasiparticle energies with their ground state, 2 runs (20 atoms): 11 min (12 k-points, 1,342 bands, 100 eV screening cutoff) and 16 min (2 k-points, 5,221 bands, 260 eV screening cutoff) on 60 vCPUs (AMD EPYC).", "G₀W₀@PBE quasiparticle energies with their ground state, 2 runs (20 atoms, 2 k-points): 3.8 min (1,342 bands, 100 eV screening cutoff) and 26 min (1,450 bands, 105 eV screening cutoff) on 4 vCPUs (AMD EPYC).", "r²SCAN+rVV10 single point with band energies (20 atoms, 18 k-points, bands at 7 k-points): 19 s on 16 vCPUs (Intel Xeon).", "r²SCAN single point (20 atoms, 18 k-points): 13 s on 4 vCPUs (AMD EPYC).", "r²SCAN single point (20 atoms, 90 k-points): 65 s on 16 vCPUs (Intel Xeon).", "r²SCAN single point with band energies, 3 runs (20 atoms, 18 k-points): from 22 s (bands at 88 k-points) to 29 s (bands at 105 k-points) on 16 vCPUs (AMD EPYC), summing to 78 s.", "r²SCAN single point with band energies (20 atoms, 18 k-points, bands at 5 k-points): 13 s on 4 vCPUs (AMD EPYC).", "r²SCAN+SOC single point with band energies (20 atoms, 18 k-points, with a search for the band edges over many further k-points): 32 s on 16 vCPUs (AMD EPYC).", "Together these used 33 vCPU-hours."]}}